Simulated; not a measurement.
{"material": "amorphous SiO₂/largely crystalline HfO₂ with an oxide layer of 50% Dy and 50% Y", "family": "dipole layers between amorphous silica and largely crystalline hafnia", "design": {"dopant": "Dy", "codopant": "Y", "share": 50}, "added_cations_1e14_per_cm2": {"Dy": 3.63, "Y": 3.63}, "method": "Learned potentials made this structure. NEP89 quenched the two films, and PET-MAD relaxed them, and then, with every mass set to 25 u, melted the middle of the stack at 5000 K, held it at 3200 K for 4.5 ps, cooled it to 1400 K in 9 ps and then to 100 K, and relaxed it. r²SCAN in our DFT code at 500 eV (PAW, Γ point, dipole correction) then relaxed it for up to 12 steps, towards 0.12 eV/Å. Atoms tagged 0 stayed where the potentials put them, and those tagged 2 moved as one body. The undoped stacks' and crystalline oxides' values were calculated beforehand in our DFT code, with the same PAW files. A threshold shift is the vacuum step of a blank, which is the same stack with a layer of HfO₂, less this stack's. The learned potential is poor for open 4f shells, so it melted Y in place of Dy, and only the DFT relaxation tells the two apart. There Dy is trivalent, with its 4f electrons held in the core, so their levels are left out of the gap.", "check_against_measurements": "This method missed its check: for six elements, differences between mean shifts were 0.32 V off, where 0.25 was allowed and predicting no change gives 0.44. That supports a large change's direction, and not its size. The other quantities are unchecked. Measured with Dy alone, in other stacks: about −0.25 V from a 1 nm cap, of which an unknown share reached the interface (Van Elshocht et al., Journal of Vacuum Science and Technology B 27, 209, 2009). Measured with Y alone, in other stacks: −0.14 V for 0.1 nm of its oxide, and −0.22 V for 0.7 nm (Zheng et al., IEEE Transactions on Electron Devices, 2022).", "limits": "There is no silicon channel, gate metal or fixed charge, and the layer was put at the interface by hand. The potentials have no explicit long-range electrostatics. PET-MAD's energies favour large dipoles more than r²SCAN's do, so it probably exaggerates differences between layers. The slab's free faces can set its gap. The melt's height is fixed by an assumed volume for each oxide, which the added thickness mostly repeats.", "note": "This is one small glass. Its step scatters from glass to glass by 0.6 to 1.2 V, depending on the layer, so only the mean of many is a prediction. A state's shares are as our DFT code divides it among the atoms, and another division would give other shares.", "caution": "Some of these results are doubtful; see the notes after them.", "zero_of_the_shifts": "The blank only adds HfO₂ to HfO₂, which should shift nothing, yet its vacuum step lies 0.26 ± 0.05 V from that of the stack with no layer, for an unknown cause. So the zero of these shifts is unsure by about that much, and those from the blank were mostly more negative than the measured ones.", "threshold_shift_of_all_cells_V": {"mean": -0.301, "standard_error": 0.07, "cells": 128, "mean_from_the_stack_with_no_layer": -0.036}, "r2SCAN": {"vacuum_step_hafnia_less_silica_eV": 0.236, "slab_gap_eV": 3.789, "highest_filled_state_shares": {"O": 0.95, "Si": 0.0, "Hf": 0.05, "Y": 0.0, "Dy": 0.0}, "lowest_empty_state_shares": {"O": 0.72, "Si": 0.16, "Hf": 0.0, "Y": 0.03, "Dy": 0.09}, "threshold_shift_V": -1.531, "largest_force_left_eV_per_angstrom": 0.093, "dopants": {"Dy": {"effective_coordination_number": 4.88, "oxygen_bond_angstrom": 2.238, "share_of_its_oxygens_on_Si": 0.6, "share_of_its_oxygens_on_Hf": 0.55}, "Y": {"effective_coordination_number": 5.13, "oxygen_bond_angstrom": 2.25, "share_of_its_oxygens_on_Si": 0.55, "share_of_its_oxygens_on_Hf": 0.55}}, "Si_O_Si_bridges": 39, "oxygens_on_one_Si": 18, "O_O_bonds": 0}, "structure_from_the_learned_potentials": {"cell_angstrom": [10.5, 10.5, 29.0], "elements": "O O Si O O O O Si O O O Si O O O Si O Si Si O O O O O O O Si O Si Si O O O Si O O Si O Si O Si O O O O Si O O Si O Si O O O O Si O O Si O O Si Si O O Si Si O Si Si O O O O Hf O O O O O O O O O Hf Hf O Hf Hf O O Hf O Hf O O O Hf O Hf Hf O O O O O O Hf Hf O O O Hf Hf O O Hf O Hf O O Hf O O O Hf O O O O Hf Hf O Hf O O O Hf O O O O Hf Hf Y Dy Dy O O O Y O O Y O Y O O O O O Dy Dy O", "tags": "10001001100001100100101100100110101011111001100111110011100001001111001122121112221222121112211211212121222122111212121122221221111222112111212111111111111111111111", "positions_angstrom": [[6.325, 9.13, 9.9], [10.329, 9.98, 5.462], [3.38, 1.358, 6.165], [6.757, 5.049, 8.359], [0.817, 9.512, 9.913], [6.169, 8.656, 5.662], [4.841, 9.188, 7.844], [7.956, 10.202, 13.701], [2.141, 1.226, 15.777], [3.032, 5.545, 5.237], [8.821, 7.913, 5.538], [7.364, 7.682, 6.205], [7.902, 3.769, 6.39], [10.059, 6.174, 12.117], [3.02, 2.131, 10.378], [0.332, 0.782, 6.28], [10.494, 8.426, 7.57], [4.117, 2.109, 9.189], [10.331, 9.633, 8.66], [9.469, 2.91, 8.386], [9.005, 5.134, 9.912], [4.723, 3.605, 8.986], [5.618, 4.398, 13.43], [5.229, 0.898, 9.5], [10.488, 4.592, 6.682], [1.016, 7.548, 5.271], [9.974, 3.87, 9.663], [3.54, 8.05, 5.899], [9.413, 3.357, 6.826], [0.515, 7.937, 17.487], [6.409, 6.715, 15.05], [0.295, 0.471, 7.884], [9.893, 2.901, 10.957], [10.304, 8.426, 5.94], [5.444, 6.952, 12.624], [1.853, 0.997, 5.845], [2.137, 9.374, 10.91], [1.407, 5.481, 13.986], [2.856, 1.697, 11.964], [8.307, 7.513, 10.418], [3.311, 8.462, 15.115], [9.912, 2.078, 5.958], [6.963, 6.157, 5.902], [7.004, 3.053, 10.188], [0.887, 4.524, 9.162], [3.625, 4.202, 6.003], [1.872, 6.428, 7.402], [10.072, 2.519, 14.836], [7.665, 8.457, 9.291], [3.557, 9.427, 10.092], [6.082, 4.229, 9.6], [7.323, 8.667, 13.49], [3.558, 1.579, 7.772], [3.666, 2.724, 5.314], [1.673, 2.469, 12.799], [4.93, 9.789, 9.341], [4.263, 1.651, 12.706], [4.324, 0.111, 5.698], [2.386, 6.914, 5.919], [5.187, 4.408, 6.371], [7.48, 7.823, 7.805], [8.768, 6.134, 11.17], [4.714, 9.126, 6.243], [2.556, 3.998, 7.227], [1.944, 8.038, 11.715], [6.017, 7.774, 13.88], [6.014, 5.459, 12.3], [7.692, 0.756, 12.437], [6.7, 4.818, 6.748], [1.29, 4.928, 7.638], [7.652, 5.559, 12.205], [8.752, 9.773, 9.183], [6.491, 5.754, 23.699], [1.241, 8.508, 21.938], [3.203, 2.318, 16.847], [1.233, 5.78, 21.747], [8.131, 5.281, 17.437], [4.836, 8.772, 14.44], [0.196, 7.606, 15.88], [4.745, 8.51, 21.926], [4.743, 0.535, 21.741], [6.491, 0.504, 23.694], [7.39, 8.523, 16.945], [2.988, 5.755, 23.692], [9.994, 9.628, 22.236], [8.239, 1.791, 23.331], [2.889, 4.316, 19.972], [8.24, 7.04, 23.328], [1.123, 0.294, 19.54], [2.147, 1.882, 18.656], [8.295, 2.928, 18.335], [4.741, 1.793, 23.325], [4.74, 3.258, 21.936], [5.018, 0.32, 19.643], [6.413, 4.648, 20.106], [9.991, 8.193, 23.763], [3.43, 7.077, 20.014], [8.294, 1.301, 19.685], [6.489, 8.195, 23.75], [4.525, 5.472, 19.527], [4.741, 7.045, 23.32], [10.356, 1.927, 19.717], [6.489, 2.945, 23.76], [6.765, 9.926, 20.208], [1.237, 3.256, 21.935], [9.988, 5.751, 23.699], [8.247, 8.505, 21.938], [1.361, 5.549, 16.013], [9.986, 4.375, 22.228], [9.987, 2.943, 23.756], [4.492, 6.542, 17.762], [9.777, 5.132, 15.311], [6.327, 2.609, 17.597], [2.987, 4.376, 22.228], [0.512, 4.106, 17.478], [2.994, 8.194, 23.749], [3.36, 8.161, 18.447], [9.994, 0.502, 23.707], [1.032, 3.606, 19.346], [3.015, 9.985, 19.987], [2.988, 2.944, 23.755], [2.994, 9.627, 22.224], [8.246, 0.529, 21.75], [4.742, 5.78, 21.743], [6.312, 1.933, 19.659], [1.239, 1.791, 23.327], [2.995, 0.503, 23.692], [7.736, 0.349, 18.022], [1.68, 6.814, 17.714], [7.283, 7.158, 19.498], [9.181, 3.542, 16.424], [6.491, 4.376, 22.23], [8.237, 3.252, 21.936], [1.238, 7.042, 23.327], [9.702, 9.939, 19.905], [5.563, 5.211, 10.765], [8.238, 5.779, 21.746], [8.119, 5.399, 19.463], [7.331, 3.109, 15.841], [9.599, 7.646, 18.188], [1.236, 0.533, 21.746], [5.054, 4.054, 17.901], [6.497, 9.628, 22.225], [7.992, 8.843, 18.83], [0.828, 7.508, 13.399], [0.91, 0.717, 14.178], [4.8, 5.262, 15.942], [2.1, 0.192, 11.903], [2.08, 9.138, 14.332], [4.813, 1.127, 17.73], [0.081, 3.997, 13.23], [3.592, 9.147, 16.535], [9.552, 9.948, 13.889], [5.959, 2.253, 13.924], [5.131, 9.152, 18.549], [5.767, 9.845, 16.5], [4.881, 2.582, 15.73], [3.128, 6.846, 15.28], [1.242, 9.279, 18.079], [2.827, 4.244, 16.243], [9.944, 4.609, 20.094], [8.211, 1.431, 10.5], [8.435, 6.87, 16.08], [6.989, 0.357, 14.849]]}, "structure_after_r2SCAN": {"cell_angstrom": [10.5, 10.5, 29.0], "elements": "O O Si O O O O Si O O O Si O O O Si O Si Si O O O O O O O Si O Si Si O O O Si O O Si O Si O Si O O O O Si O O Si O Si O O O O Si O O Si O O Si Si O O Si Si O Si Si O O O O Hf O O O O O O O O O Hf Hf O Hf Hf O O Hf O Hf O O O Hf O Hf Hf O O O O O O Hf Hf O O O Hf Hf O O Hf O Hf O O Hf O O O Hf O O O O Hf Hf O Hf O O O Hf O O O O Hf Hf Y Dy Dy O O O Y O O Y O Y O O O O O Dy Dy O", "tags": "10001001100001100100101100100110101011111001100111110011100001001111001122121112221222121112211211212121222122111212121122221221111222112111212111111111111111111111", "positions_angstrom": [[6.335, 9.13, 9.89], [10.329, 9.98, 5.462], [3.38, 1.358, 6.165], [6.757, 5.049, 8.359], [0.805, 9.531, 9.913], [6.169, 8.656, 5.662], [4.841, 9.188, 7.844], [8.096, 10.307, 13.552], [2.228, 1.271, 15.691], [3.032, 5.545, 5.237], [8.821, 7.913, 5.538], [7.364, 7.682, 6.205], [7.902, 3.769, 6.39], [10.126, 6.215, 12.061], [3.021, 2.113, 10.306], [0.332, 0.782, 6.28], [10.494, 8.426, 7.57], [4.151, 2.106, 9.168], [10.331, 9.633, 8.66], [9.469, 2.91, 8.386], [9.058, 5.183, 9.849], [4.723, 3.605, 8.986], [5.615, 4.534, 13.383], [5.313, 0.931, 9.426], [10.488, 4.592, 6.682], [1.016, 7.548, 5.271], [9.997, 3.896, 9.646], [3.54, 8.05, 5.899], [9.413, 3.357, 6.826], [0.71, 8.043, 17.197], [6.59, 6.826, 14.822], [0.295, 0.471, 7.884], [9.919, 2.936, 10.931], [10.304, 8.426, 5.94], [5.573, 7.089, 12.442], [1.853, 0.997, 5.845], [2.18, 9.404, 10.846], [1.616, 5.415, 13.816], [2.931, 1.698, 11.895], [8.357, 7.544, 10.386], [3.487, 8.552, 14.897], [9.912, 2.078, 5.958], [6.963, 6.157, 5.902], [7.012, 3.1, 10.206], [0.92, 4.513, 9.154], [3.625, 4.202, 6.003], [1.872, 6.428, 7.402], [10.164, 2.556, 14.705], [7.676, 8.474, 9.283], [3.569, 9.55, 10.01], [6.072, 4.245, 9.601], [7.47, 8.79, 13.271], [3.558, 1.579, 7.772], [3.666, 2.724, 5.314], [1.779, 2.48, 12.733], [4.973, 9.827, 9.316], [4.38, 1.666, 12.545], [4.324, 0.111, 5.698], [2.386, 6.914, 5.919], [5.187, 4.408, 6.371], [7.48, 7.823, 7.805], [8.832, 6.166, 11.131], [4.714, 9.126, 6.243], [2.556, 3.998, 7.227], [2.094, 8.005, 11.538], [6.176, 7.907, 13.69], [6.051, 5.551, 12.229], [7.823, 0.838, 12.279], [6.7, 4.818, 6.748], [1.29, 4.928, 7.638], [7.692, 5.554, 12.108], [8.747, 9.791, 9.135], [6.671, 5.847, 23.444], [1.421, 8.601, 21.684], [3.356, 2.381, 16.672], [1.412, 5.874, 21.493], [8.374, 5.42, 17.224], [5.001, 8.912, 14.227], [0.4, 7.676, 15.597], [4.925, 8.603, 21.672], [4.923, 0.628, 21.487], [6.671, 0.597, 23.44], [7.537, 8.636, 16.661], [3.168, 5.849, 23.438], [10.174, 9.721, 21.982], [8.419, 1.884, 23.077], [3.073, 4.382, 19.72], [8.42, 7.133, 23.074], [1.286, 0.378, 19.296], [2.316, 1.964, 18.476], [8.447, 3.017, 18.097], [4.921, 1.886, 23.071], [4.92, 3.352, 21.682], [5.192, 0.393, 19.426], [6.589, 4.752, 19.84], [10.171, 8.286, 23.509], [3.578, 7.128, 19.766], [8.443, 1.382, 19.455], [6.669, 8.288, 23.496], [4.695, 5.546, 19.268], [4.92, 7.138, 23.066], [10.51, 2.006, 19.483], [6.668, 3.038, 23.506], [6.971, 10.032, 19.955], [1.417, 3.349, 21.681], [10.168, 5.844, 23.444], [8.427, 8.598, 21.684], [1.544, 5.551, 15.842], [10.166, 4.468, 21.974], [10.167, 3.036, 23.502], [4.667, 6.628, 17.515], [9.962, 5.198, 15.1], [6.477, 2.651, 17.376], [3.167, 4.469, 21.974], [0.706, 4.155, 17.258], [3.174, 8.288, 23.495], [3.538, 8.252, 18.235], [10.174, 0.596, 23.453], [1.203, 3.675, 19.149], [3.184, 10.047, 19.738], [3.168, 3.037, 23.501], [3.174, 9.721, 21.97], [8.426, 0.622, 21.496], [4.922, 5.873, 21.489], [6.477, 2.031, 19.455], [1.419, 1.885, 23.073], [3.175, 0.597, 23.438], [7.776, 0.492, 17.746], [1.847, 6.898, 17.458], [7.499, 7.275, 19.254], [9.297, 3.65, 16.246], [6.671, 4.47, 21.976], [8.417, 3.345, 21.682], [1.418, 7.135, 23.073], [9.833, 10.046, 19.595], [5.542, 5.251, 10.724], [8.418, 5.872, 21.492], [8.299, 5.507, 19.244], [7.427, 3.33, 15.621], [9.762, 7.804, 17.848], [1.416, 0.626, 21.492], [5.203, 4.106, 17.642], [6.677, 9.721, 21.971], [8.143, 8.958, 18.541], [1.103, 7.441, 13.287], [1.017, 0.746, 14.077], [5.002, 5.354, 15.717], [2.142, 0.206, 11.846], [2.243, 9.215, 14.13], [4.912, 1.205, 17.585], [0.188, 4.013, 13.134], [3.758, 9.214, 16.324], [9.667, 10.06, 13.776], [6.096, 2.338, 13.735], [5.323, 9.219, 18.333], [5.905, 9.983, 16.292], [5.049, 2.44, 15.539], [3.305, 6.933, 14.991], [1.422, 9.375, 17.814], [3.051, 4.299, 16.006], [10.122, 4.702, 19.841], [8.272, 1.487, 10.369], [8.63, 6.989, 15.835], [7.132, 0.484, 14.672]]}, "notes_on_the_results": {"known_limit": "Where our DFT code holds a lanthanide's 4f shell in the core, it uses pslibrary's PAW files with an added f projector. That projector was set by agreement with VASP, so a repeat in VASP isn't wholly independent. "}, "run_times": ["melt and quench of 2 cells with the learned potential PET-MAD, 64 runs (164 atoms): 2,441 to 5,552 s each on 4 vCPUs (AMD EPYC, Intel Xeon).", "r²SCAN relaxation in our DFT code, 128 runs (164 atoms): 108 to 2,228 s each on 16 vCPUs (AMD EPYC, Intel Xeon).", "HSE06 single point in our DFT code, 4 runs (164 atoms): 458 to 1,429 s each on 16 vCPUs (AMD EPYC, Intel Xeon)."]}